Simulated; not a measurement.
{"formula": "BaAuSn", "space_group": "Imm2", "property": "Bader charges", "method": {"name": "r²SCAN, with Bader's analysis of the density", "program": "our DFT code", "known_error": "In our tests on over 100 crystals, our DFT code's and VASP's mean charges of an element differed by 0.01 e in the median, and by about 0.3 e at most, in perchlorates, where our DFT code's match a calculation with all the electrons."}, "notes": ["Sites are numbered by element in the order of the structure's list, and are given only where an element's atoms differ by 0.05 e or more.", "A Bader charge is not an oxidation state: in a salt it's usually smaller, and in an alloy it also counts how the atoms share the space.", "Our own script averages the atoms' charges, and gives any maximum of the density on a bond between two like atoms of a non-metal or metalloid to those atoms.", "Electrons between the atoms, as in an electride, count as an atom's unless the density has a maximum there.", "The values leave out spin–orbit coupling."], "structure": {"cell": {"a": 4.988, "b": 8.27, "c": 8.548}, "sites": [["Ba", "2a", 0, 0, 0], ["Ba", "2b", 0, 0.5, 0.0798], ["Au", "4d", 0, 0.2234, 0.3755], ["Sn", "4d", 0, 0.3107, 0.7092]], "relaxed_in": "r²SCAN", "starting_structure": "a calculated one from the Open Quantum Materials Database"}, "values": {"mean_charges_e": {"Ba": 1.27, "Au": -1.0, "Sn": -0.28}, "charges_of_unlike_sites_e": {"Ba1": 1.25, "Ba2": 1.3}, "mean_basin_volumes_Å3": {"Ba": 27.0, "Au": 31.4, "Sn": 29.7}}, "ground_state": {"method": "r²SCAN", "program": "our DFT code", "energy_above_hull_meV_per_atom": 0, "magnetic_order": "none"}, "run_times": {"this_property": ["Our DFT code, r²SCAN single point with Bader charges (6 atoms, 500 k-points): 29 s on 4 vCPUs (AMD EPYC)."]}}